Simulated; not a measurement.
{"formula": "CaYAgTe2S", "space_group": "Cmcm", "property": "refractive index and optical absorption", "method": {"name": "r²SCAN+rVV10 by independent particles, moved to HSE06's gap, without excitons, local fields, phonons or spin–orbit coupling", "program": "dft", "known_error": "In our tests on 54 crystals with direct gaps over 1.2 eV, it missed the refractive index measured below the gap by 3% on average, while Abbe numbers were about a quarter too high, and absorption near the edge was often only half the measured."}, "notes": ["If p, d or f levels of Te form a band edge, spin–orbit coupling mixes them, which can brighten a weak or forbidden transition, though not one that parity forbids, and can shrink the spread between polarisations.", "The onsets share the error of HSE06's gap. In our tests on 80 compounds of Cu or Ag, HSE06 missed the measured gap by 0.35 eV on average, and was usually too narrow.", "The remaining notes are on the crystal's structure and ground state.", "r²SCAN+rVV10 puts Cu's and Ag's filled d levels too high, so such a compound's gap is typically 0.6 to 1.1 eV too narrow, and can close.", "With spin–orbit coupling a gap in r²SCAN+rVV10 is usually too narrow, so it needn't be nearer the real one than the gap without."], "caution": "Some of these results are doubtful; see the notes after them.", "values": {"refractive_index_at_long_wavelengths": 2.86, "electronic_permittivity": 8.16, "refractive_index_at_589_nm": 3.36, "refractive_index_at_589_nm_by_polarisation": {"along a": 3.46, "along b": 3.53, "along c": 3.08}, "birefringence_at_long_wavelengths": 0.179, "birefringence_at_589_nm": 0.453, "abbe_number": null, "onset_of_direct_absorption_at_1_per_μm_eV": 2.04, "onset_above_band_gap_eV": 0.55, "onset_of_direct_absorption_at_10_per_μm_eV": 2.84, "direct_absorption_at_589_nm_per_μm": 1.7, "efficiency_of_an_ideal_solar_cell_0.5_μm_thick_by_direct_absorption_percent": 15.5}, "structure": {"cell": {"a": 4.258, "b": 14.173, "c": 10.429}, "sites": [["Ag", "4c", 0, 0.4839, 0.25], ["Ca", "4c", 0, 0.7264, 0.25], ["Y", "4a", 0, 0, 0], ["Te", "8f", 0, 0.3492, 0.0592], ["S", "4c", 0, 0.0843, 0.25]], "relaxed_in": "r²SCAN+rVV10", "starting_structure": "a calculated one from the Open Quantum Materials Database"}, "ground_state": {"method": "r²SCAN+rVV10", "program": "dft", "energy_above_hull_meV_per_atom": 92, "magnetic_order": "none"}, "notes_on_the_results": {"notes": ["Every transition is moved up by 0.40 eV, which makes the least direct gap 1.83 eV, as in HSE06. The band gap in HSE06 is 1.48 eV, and without phonons nothing is absorbed between the two.", "The transition across r²SCAN+rVV10's least direct gap, at Γ, is forbidden or nearly so: its Kane energy 2|p|²/m is under 0.01 eV. The first transition at that point whose mean Kane energy is 1 eV or more lies 0.30 eV higher.", "Some polarisation reaches 1 per μm at 1.96 eV, and at 2.33 eV all of them do, a spread of 0.37 eV. By axis, it is first reached at 1.96 eV along a, 2.12 eV along b and 2.33 eV along c.", "Up to 9 eV, the mean ε₂, smoothed by 0.1 eV, has a peak of 12 at 4.6 eV.", "Light of 589 nm lies above the direct gap, so the index there is the real part of a complex one, which we haven't tested and which can change fast with the wavelength. The mean index rises by 0.1730 from 656 to 486 nm, for an Abbe number of 13.7, which doesn't count, since the crystal absorbs at or near those wavelengths.", "Sunlight (AM1.5G) offers 29.6 mA/cm² above the band gap of 1.48 eV, of which a film 500 nm thick on a mirror, with no reflection at its front, absorbs 14.4 by direct transitions. With only the radiative loss of a perfect absorber with that gap, a film's efficiency would be 15.5%. With so indirect a gap a real film also absorbs with a phonon's help, as silicon does, and could be far more efficient.", "Spin–orbit coupling, which is left out, narrows the least direct gap by 0.21 eV, and may move the onsets by as much. The absorption at 589 nm could then be much stronger."]}, "run_times": {"this_property": ["HSE06 single point with band energies (12 atoms, 81 k-points, bands at 5 k-points): 58 s on 16 vCPUs (Intel Xeon).", "r²SCAN+rVV10 single point with independent-particle optics (12 atoms, 81 k-points, 155 bands, k·p interpolation between the k-points): 2.3 min on 4 vCPUs (Intel Xeon).", "r²SCAN+rVV10 single point with independent-particle optics (12 atoms, 81 k-points, 1 k-point for the optics, 39 empty bands): 56 s on 4 vCPUs (Intel Xeon).", "Together these used 28 vCPU-minutes."]}}